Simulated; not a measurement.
{"formula": "Mn2Co6C", "space_group": "Fm-3m", "property": "plasma frequency and Fermi velocity", "method": {"name": "r²SCAN", "program": "The DFT code and BoltzTraP2 26.3.1", "known_error": "In our tests on 28 metals, its plasma frequencies missed the measured ones by 13% in the median and were mostly too high, most of all in the magnets Fe and FeSn, at 1.7 and 2.6 times the measured."}, "notes": ["BoltzTraP2 interpolated the bands from 195 irreducible k-points. The sums over the Fermi surface are at 300 K, without spin–orbit coupling. The plasma frequency is Drude's, unscreened. All electrons are taken to have one mean free path λ, which isn't calculated. Correlations that make electrons heavier are left out.", "These are the figures of the magnetic order that is given, and can change much with that order.", "The remaining notes are on the crystal's structure and ground state.", "r²SCAN puts the magnetic metals Cr, Fe and Co too low in energy beside many of their compounds, so one that has been made can seem unstable, most of all where that element is among its competing phases.", "r²SCAN can give a metal moments that are too large, or that the real one lacks, and can choose the wrong order."], "structure": {"cell": {"a": 7.263}, "sites": [["Mn", "8c", 0.25, 0.25, 0.25], ["Co", "24e", 0.2576, 0, 0], ["C", "4a", 0, 0, 0]], "relaxed_in": "r²SCAN", "starting_structure": "a calculated one from the Alexandria database"}, "values": {"plasma_frequency_eV": 3.6, "rms_fermi_velocity_1e5_m_per_s": 2.28, "resistivity_times_mean_free_path_1e-16_ohm_m2": 11.3, "spin_polarisation_of_current_percent": 61}, "ground_state": {"method": "r²SCAN", "program": "dft", "energy_above_hull_meV_per_atom": 180, "magnetic_order": "ferromagnetic"}, "notes_on_the_results": {"notes": ["The mean plasma frequency is 3.23 eV for the majority spin and 1.59 eV for the minority spin, which add in squares. In these sums the two spins have 0.31 and 0.70 states per eV and atom, with root-mean-square velocities of 3.71 and 1.21 × 10⁵ m/s. With one relaxation time, the current's spin polarisation is 61%, in favour of the majority spin.", "The remaining notes are on the crystal's structure and ground state.", "The search of magnetic orders also led to another form, with space group I4/mmm and 10.82 Å³ per atom, which is 12 meV per atom lower, and which the energy above the hull doesn't count."]}, "run_times": {"this_property": ["r²SCAN single point with band energies (9 atoms, 1,024 k-points, bands at 35 k-points, spin-polarised): 60 s on 4 vCPUs (Intel Xeon).", "r²SCAN single point with band energies, 4 runs (9 atoms, 1,024 k-points, spin-polarised): from 8 s (bands at 84 k-points) to 21 s (bands at 320 k-points) on 16 vCPUs (AMD EPYC), summing to 61 s.", "BoltzTraP2, band interpolation and Boltzmann transport, 3 runs (9 atoms, 18 bands): from 11 s (35 irreducible k-points) to 14 s (195 irreducible k-points) on 4 vCPUs (Intel Xeon), summing to 36 s.", "Together these used 23 vCPU-minutes."]}}